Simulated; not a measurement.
{"material": "amorphous B₂O₃ on InGaAs₂", "family": "amorphous insulators on silicon, germanium and other cubic channels", "design": {"channel": "InGaAs2", "host": "B", "guest": null, "share": 0.4, "nitrogen": 0}, "what": "one periodic stack of amorphous B₂O₃ and InGaAs₂(001), with two interfaces", "formula": "Ga24In24As40B72O120", "method": "A stack is periodic, with two abrupt interfaces on InGaAs₂(001), and has no native oxide, interlayer, hydrogen or fixed charge. Both of the channel's faces end in Ga and In. The insulator has just enough extra anions to take the electrons of the faces' cut bonds. The channel is an unstrained, ordered cell of eight atoms, and not a random alloy. The insulator was melted and quenched between the faces by the learned potential PET-MAD, with every mass set to 25 u, under restraints that keep the channel whole, its back bonds free of anions, the anions apart and the film unpolarised. Then r²SCAN relaxed it for up to about eight steps at one k-point, with the channel's inner planes held, and lined up the two sides by the potentials at their atoms. The insulator's edges are medians over 6 cells of the glass alone, which PET-MAD quenched and r²SCAN relaxed. They are from PBE0 with 1/ε∞ of exact exchange, in one snapshot of PET-MAD's zero-point and 300 K vibrations. The channel's edges are HSE06's at r²SCAN's lattice, with the valence edge raised as spin–orbit coupling raises r²SCAN's. The code is our DFT code, but for the channel's lattice and spin–orbit shift and the glass's ε∞, which are VASP's.", "check_against_measurements": {"summary": "This method failed its check, against internal photoemission from one group on 12 channels and photoemission from seven groups on silicon. Between channels, a change in the insulator's conduction edge over the channel's valence edge was 0.68 eV off (root mean square), where 0.5 was allowed and predicting no change gives 0.70. A change of insulator was 0.69 eV off for electrons, against 0.64, and 0.87 for holes, against 0.92. Without silica, both were about twice as far off as predicting no change. Against internal photoemission, the conduction edges of insulators other than silica lay 0.5 eV too low on silicon, on average, and 0.5 eV too high on germanium. Barriers for holes were 0.7 eV too high on average, and Al₂O₃'s and HfO₂'s on silicon 0.9 to 2.3 eV too high. Nine of the alloy channels weren't compared, SiGe among them. The channel's gap, which the barrier for electrons subtracts, is unchecked, as are the density, the permittivity and the bonds.", "properties": {}}, "caveats": ["The potential feels no long-range field, and it sets where the ions near the interface end up, and so the interface's dipole. Melting eight pairs again in r²SCAN moved their mean barriers by up to 0.7 eV, and the standard errors leave that out.", "A stack has a gap if r²SCAN gives it over 0.3 eV at its one k-point. The others are averaged in, and the mean is unsound if they are the majority.", "By our own rule, a cell is partly crystallised if its cations' strongest Bragg peak is over half a perfect crystal's. Glassy ones have 0.15 to 0.4 of it, and some lie between.", "The hybrid's gaps of these glasses can miss those of real films by about 2 eV either way. Silica's is 9.9 eV against a measured 8.9 (Afanas'ev and Stesmans, 2000)."], "this_stack": {"electron_barrier_ev": 4.006, "hole_barrier_ev": 5.857, "r2scan_gap_at_one_k_point_ev": 1.626}, "mean_of_all_stacks": {"electron_barrier_ev": 5.059, "hole_barrier_ev": 4.804, "percent_with_a_gap": 100.0}, "partly_crystallised": false, "strongest_bragg_peak_of_the_cations": 0.119, "mean_atom_of_the_channel_faces": {"bonds_to_insulator_anions": 2.0, "bonds_to_insulator_cations": 0.062, "bonds_along_the_face": 0.0, "share_with_under_four_bonds": 0.0}, "largest_force_left_ev_angstrom": 0.097, "quench_ps": 14.1, "structure_from_learned_potential": {"lattice_angstrom": [[11.782, 0.0, 0.0], [0.0, 11.782, 0.0], [0.0, 0.0, 33.872]], "sites_fractional": [["Ga", 0.0467, 0.0398, 0.4362], ["In", 0.2536, 0.2506, 0.432], ["Ga", 0.003, 0.5025, 0.4219], ["In", 0.2509, 0.7425, 0.4365], ["Ga", 0.51, 0.0027, 0.4246], ["In", 0.7522, 0.2632, 0.4319], ["Ga", 0.4757, 0.4353, 0.4413], ["In", 0.7416, 0.7646, 0.4384], ["As", 0.1191, 0.372, 0.3866], ["As", 0.3883, 0.1294, 0.3871], ["As", 0.1195, 0.8767, 0.394], ["As", 0.3975, 0.6175, 0.3983], ["As", 0.6086, 0.3721, 0.3892], ["As", 0.8942, 0.1307, 0.3935], ["As", 0.6211, 0.8701, 0.3861], ["As", 0.8772, 0.6406, 0.3919], ["Ga", 0.9977, 0.25, 0.3464], ["In", 0.2502, 0.9984, 0.3483], ["Ga", 0.0034, 0.7574, 0.3485], ["In", 0.2594, 0.5089, 0.3495], ["Ga", 0.5007, 0.2488, 0.3451], ["In", 0.7585, 0.0064, 0.3485], ["Ga", 0.4974, 0.743, 0.3487], ["In", 0.7489, 0.504, 0.3485], ["As", 0.1151, 0.125, 0.3043], ["As", 0.385, 0.375, 0.3043], ["As", 0.1151, 0.625, 0.3043], ["As", 0.385, 0.875, 0.3043], ["As", 0.6151, 0.125, 0.3043], ["As", 0.885, 0.375, 0.3043], ["As", 0.6151, 0.625, 0.3043], ["As", 0.885, 0.875, 0.3043], ["Ga", 0.0, 0.0, 0.2609], ["In", 0.25, 0.25, 0.2609], ["Ga", 0.0, 0.5, 0.2609], ["In", 0.25, 0.75, 0.2609], ["Ga", 0.5, 0.0, 0.2609], ["In", 0.75, 0.25, 0.2609], ["Ga", 0.5, 0.5, 0.2609], ["In", 0.75, 0.75, 0.2609], ["As", 0.1151, 0.375, 0.2174], ["As", 0.385, 0.125, 0.2174], ["As", 0.1151, 0.875, 0.2174], ["As", 0.385, 0.625, 0.2174], ["As", 0.6151, 0.375, 0.2174], ["As", 0.885, 0.125, 0.2174], ["As", 0.6151, 0.875, 0.2174], ["As", 0.885, 0.625, 0.2174], ["Ga", 0.0, 0.25, 0.1739], ["In", 0.25, 0.0, 0.1739], ["Ga", 0.0, 0.75, 0.1739], ["In", 0.25, 0.5, 0.1739], ["Ga", 0.5, 0.25, 0.1739], ["In", 0.75, 0.0, 0.1739], ["Ga", 0.5, 0.75, 0.1739], ["In", 0.75, 0.5, 0.1739], ["As", 0.1151, 0.125, 0.1304], ["As", 0.385, 0.375, 0.1304], ["As", 0.1151, 0.625, 0.1304], ["As", 0.385, 0.875, 0.1304], ["As", 0.6151, 0.125, 0.1304], ["As", 0.885, 0.375, 0.1304], ["As", 0.6151, 0.625, 0.1304], ["As", 0.885, 0.875, 0.1304], ["Ga", 0.999, 0.0013, 0.088], ["In", 0.2505, 0.2505, 0.0857], ["Ga", 0.9958, 0.5029, 0.0858], ["In", 0.2533, 0.7472, 0.0867], ["Ga", 0.5034, 0.9969, 0.0868], ["In", 0.7506, 0.251, 0.0852], ["Ga", 0.5009, 0.4952, 0.0882], ["In", 0.7488, 0.7527, 0.0867], ["As", 0.1155, 0.3788, 0.0424], ["As", 0.3831, 0.1145, 0.0436], ["As", 0.1167, 0.8778, 0.0466], ["As", 0.3898, 0.6175, 0.0447], ["As", 0.6104, 0.3772, 0.0431], ["As", 0.8903, 0.1231, 0.0423], ["As", 0.6179, 0.8764, 0.0416], ["As", 0.8772, 0.6277, 0.0423], ["Ga", 0.0445, 0.2181, 0.0029], ["In", 0.2383, 0.0012, 0.9994], ["Ga", 0.9916, 0.7661, 0.0046], ["In", 0.2361, 0.5234, 0.0003], ["Ga", 0.4925, 0.244, 0.0036], ["In", 0.7442, 0.0122, 0.9981], ["Ga", 0.5224, 0.7251, 0.0017], ["In", 0.7297, 0.5169, 0.9978], ["B", 0.1131, 0.5486, 0.6329], ["O", 0.6731, 0.2343, 0.4918], ["O", 0.8827, 0.3429, 0.8676], ["O", 0.5318, 0.695, 0.5366], ["O", 0.4067, 0.8037, 0.5789], ["B", 0.3847, 0.0179, 0.807], ["B", 0.4943, 0.2977, 0.9244], ["O", 0.9212, 0.3287, 0.7226], ["O", 0.3605, 0.4802, 0.6601], ["B", 0.9068, 0.9727, 0.5682], ["O", 0.737, 0.1176, 0.817], ["B", 0.154, 0.4656, 0.5634], ["O", 0.7313, 0.467, 0.5779], ["O", 0.6628, 0.8456, 0.5312], ["B", 0.7508, 0.9931, 0.6197], ["B", 0.1337, 0.2038, 0.827], ["O", 0.4279, 0.2966, 0.9572], ["O", 0.7989, 0.4614, 0.7544], ["B", 0.6324, 0.9596, 0.919], ["O", 0.4118, 0.0246, 0.7676], ["B", 0.1945, 0.0179, 0.8421], ["O", 0.8374, 0.185, 0.684], ["B", 0.1657, 0.9778, 0.673], ["O", 0.9599, 0.8249, 0.661], ["B", 0.9064, 0.9175, 0.4932], ["O", 0.1053, 0.6718, 0.9847], ["O", 0.5866, 0.8529, 0.9254], ["O", 0.0782, 0.6595, 0.5188], ["B", 0.6935, 0.2249, 0.8173], ["B", 0.7858, 0.1991, 0.617], ["O", 0.5718, 0.4098, 0.4847], ["O", 0.5078, 0.2568, 0.5284], ["B", 0.1667, 0.6958, 0.7765], ["B", 0.7296, 0.9303, 0.5136], ["O", 0.4534, 0.3029, 0.8866], ["B", 0.0066, 0.7497, 0.5259], ["O", 0.8509, 0.491, 0.6885], ["B", 0.5008, 0.6649, 0.6621], ["O", 0.0841, 0.2679, 0.5995], ["B", 0.3012, 0.1009, 0.5656], ["O", 0.8467, 0.4108, 0.9693], ["B", 0.0749, 0.2799, 0.5589], ["O", 0.1689, 0.5242, 0.9447], ["O", 0.2897, 0.4304, 0.8096], ["B", 0.0667, 0.6031, 0.4843], ["B", 0.9202, 0.4888, 0.656], ["B", 0.8403, 0.8905, 0.8728], ["O", 0.157, 0.1407, 0.9808], ["B", 0.3934, 0.9067, 0.5625], ["O", 0.2571, 0.5001, 0.5506], ["B", 0.3174, 0.3234, 0.8163], ["O", 0.6859, 0.7701, 0.8059], ["O", 0.2265, 0.0161, 0.6401], ["O", 0.4782, 0.1648, 0.6768], ["B", 0.8005, 0.5136, 0.5496], ["O", 0.2072, 0.6046, 0.6457], ["O", 0.5307, 0.9935, 0.7126], ["O", 0.3862, 0.681, 0.6612], ["O", 0.0485, 0.2806, 0.8344], ["O", 0.9551, 0.0499, 0.9435], ["B", 0.1013, 0.6543, 0.8401], ["O", 0.424, 0.9849, 0.6548], ["O", 0.3849, 0.0308, 0.8984], ["B", 0.3362, 0.9998, 0.6309], ["B", 0.5814, 0.3089, 0.5021], ["O", 0.5838, 0.0272, 0.8899], ["O", 0.422, 0.9143, 0.4558], ["O", 0.7224, 0.9955, 0.9391], ["O", 0.7182, 0.104, 0.6209], ["O", 0.8476, 0.9801, 0.7788], ["O", 0.9671, 0.0076, 0.4798], ["O", 0.7949, 0.4724, 0.8227], ["B", 0.9242, 0.2588, 0.6903], ["O", 0.7567, 0.8093, 0.8698], ["B", 0.4242, 0.2893, 0.5535], ["O", 0.6544, 0.6921, 0.4831], ["B", 0.9643, 0.6068, 0.8933], ["B", 0.9637, 0.1526, 0.9261], ["O", 0.6159, 0.6306, 0.9762], ["O", 0.0549, 0.6632, 0.7569], ["O", 0.0455, 0.842, 0.7245], ["O", 0.1002, 0.3811, 0.5418], ["O", 0.1633, 0.1216, 0.4538], ["O", 0.8472, 0.9787, 0.8475], ["O", 0.2934, 0.8006, 0.4916], ["O", 0.9856, 0.6125, 0.933], ["O", 0.7827, 0.221, 0.9519], ["B", 0.665, 0.815, 0.655], ["O", 0.2777, 0.9875, 0.8168], ["O", 0.6162, 0.1594, 0.9825], ["O", 0.0231, 0.5411, 0.6585], ["O", 0.7369, 0.3002, 0.7901], ["O", 0.678, 0.9148, 0.6366], ["O", 0.0233, 0.6761, 0.869], ["B", 0.2847, 0.9761, 0.9041], ["B", 0.4779, 0.0503, 0.6828], ["O", 0.4207, 0.397, 0.5687], ["O", 0.7305, 0.3017, 0.6167], ["O", 0.053, 0.9964, 0.6757], ["B", 0.1697, 0.848, 0.7277], ["O", 0.3475, 0.3725, 0.4585], ["O", 0.5637, 0.8998, 0.7747], ["B", 0.8573, 0.4273, 0.7223], ["O", 0.8514, 0.9446, 0.5339], ["O", 0.2224, 0.7848, 0.7535], ["O", 0.9796, 0.5219, 0.4801], ["O", 0.5462, 0.5586, 0.6669], ["O", 0.8819, 0.4395, 0.6218], ["O", 0.9198, 0.8759, 0.9744], ["B", 0.7762, 0.4085, 0.7895], ["O", 0.0176, 0.0045, 0.5667], ["O", 0.1343, 0.7375, 0.8154], ["B", 0.3669, 0.829, 0.9426], ["O", 0.0088, 0.2662, 0.663], ["B", 0.9958, 0.2406, 0.6237], ["O", 0.971, 0.173, 0.8874], ["O", 0.768, 0.767, 0.6742], ["O", 0.4691, 0.0391, 0.8339], ["B", 0.4743, 0.4651, 0.6678], ["B", 0.653, 0.1135, 0.4869], ["O", 0.8786, 0.7251, 0.7319], ["B", 0.7806, 0.7607, 0.7174], ["O", 0.1931, 0.9794, 0.8808], ["B", 0.8937, 0.6941, 0.5789], ["B", 0.9926, 0.7382, 0.739], ["B", 0.5014, 0.2858, 0.8495], ["O", 0.4098, 0.5996, 0.5788], ["O", 0.9682, 0.8106, 0.4954], ["B", 0.6195, 0.7468, 0.5158], ["B", 0.8721, 0.7671, 0.649], ["B", 0.0875, 0.6024, 0.9519], ["O", 0.1248, 0.612, 0.4504], ["O", 0.8993, 0.1933, 0.6078], ["B", 0.3646, 0.4989, 0.5655], ["O", 0.2374, 0.5969, 0.7777], ["O", 0.5158, 0.3617, 0.6761], ["B", 0.928, 0.9346, 0.9393], ["O", 0.8671, 0.394, 0.4506], ["O", 0.8188, 0.4473, 0.517], ["O", 0.1454, 0.5454, 0.8377], ["O", 0.789, 0.9008, 0.4761], ["B", 0.8543, 0.4521, 0.8562], ["B", 0.6444, 0.8183, 0.7727], ["O", 0.1105, 0.0905, 0.8309], ["O", 0.201, 0.0659, 0.5526], ["B", 0.8264, 0.008, 0.7402], ["O", 0.8767, 0.9557, 0.7089], ["O", 0.8511, 0.617, 0.5525], ["O", 0.3619, 0.005, 0.5881], ["O", 0.2423, 0.2337, 0.8182], ["O", 0.2789, 0.913, 0.9401], ["O", 0.407, 0.7877, 0.9068], ["O", 0.5679, 0.759, 0.6565], ["B", 0.085, 0.085, 0.5504], ["B", 0.8603, 0.306, 0.9572], ["B", 0.5208, 0.7984, 0.8979], ["O", 0.2227, 0.9182, 0.7014], ["B", 0.3169, 0.5881, 0.6557], ["O", 0.4017, 0.9412, 0.5251], ["B", 0.8835, 0.4521, 0.4843], ["O", 0.7406, 0.0856, 0.734], ["B", 0.2222, 0.5247, 0.8078], ["B", 0.7409, 0.1693, 0.7069], ["O", 0.9131, 0.8826, 0.9041], ["B", 0.6678, 0.7838, 0.8458], ["O", 0.6835, 0.7871, 0.7356], ["B", 0.3714, 0.8835, 0.4899], ["O", 0.974, 0.7667, 0.5652], ["O", 0.9709, 0.2534, 0.9519], ["B", 0.779, 0.4033, 0.607], ["O", 0.8489, 0.9583, 0.6028], ["B", 0.9679, 0.2671, 0.8631], ["B", 0.4779, 0.0314, 0.8737], ["O", 0.0472, 0.1879, 0.5366], ["O", 0.5608, 0.7659, 0.8616], ["O", 0.3479, 0.2047, 0.5659], ["O", 0.6795, 0.041, 0.5155], ["B", 0.4494, 0.7006, 0.5636], ["O", 0.3998, 0.8011, 0.9786], ["O", 0.6193, 0.0914, 0.4495], ["O", 0.0997, 0.5081, 0.5955], ["O", 0.853, 0.701, 0.6168], ["B", 0.9785, 0.9128, 0.6916], ["B", 0.5487, 0.255, 0.6851], ["O", 0.6524, 0.2405, 0.7018], ["B", 0.8081, 0.0277, 0.8138], ["O", 0.6118, 0.2922, 0.9282], ["B", 0.6672, 0.2231, 0.9534], ["B", 0.5036, 0.9733, 0.7511], ["O", 0.8778, 0.5391, 0.8808], ["O", 0.4312, 0.2947, 0.818], ["O", 0.6125, 0.2552, 0.8443]]}, "structure_after_r2scan": {"lattice_angstrom": [[11.782, 0.0, 0.0], [0.0, 11.782, 0.0], [0.0, 0.0, 33.872]], "sites_fractional": [["Ga", 0.0419, 0.0399, 0.4398], ["In", 0.2502, 0.2498, 0.4322], ["Ga", 0.0091, 0.5072, 0.4214], ["In", 0.2449, 0.7422, 0.4351], ["Ga", 0.4984, 0.9961, 0.4241], ["In", 0.7441, 0.2643, 0.4314], ["Ga", 0.4669, 0.4437, 0.44], ["In", 0.7505, 0.7677, 0.4366], ["As", 0.1162, 0.3697, 0.3867], ["As", 0.3836, 0.1286, 0.3872], ["As", 0.1123, 0.8777, 0.3949], ["As", 0.3936, 0.6184, 0.3979], ["As", 0.6017, 0.3726, 0.3888], ["As", 0.8895, 0.129, 0.3957], ["As", 0.6182, 0.8692, 0.3867], ["As", 0.8797, 0.6394, 0.3911], ["Ga", 0.9941, 0.247, 0.347], ["In", 0.2466, 0.9955, 0.3486], ["Ga", 0.0039, 0.7574, 0.3478], ["In", 0.2571, 0.5063, 0.3492], ["Ga", 0.4981, 0.2466, 0.3449], ["In", 0.7562, 0.0051, 0.3489], ["Ga", 0.4962, 0.7428, 0.3482], ["In", 0.7473, 0.501, 0.3488], ["As", 0.1151, 0.125, 0.3043], ["As", 0.385, 0.375, 0.3043], ["As", 0.1151, 0.625, 0.3043], ["As", 0.385, 0.875, 0.3043], ["As", 0.6151, 0.125, 0.3043], ["As", 0.885, 0.375, 0.3043], ["As", 0.6151, 0.625, 0.3043], ["As", 0.885, 0.875, 0.3043], ["Ga", 0.0, 0.0, 0.2609], ["In", 0.25, 0.25, 0.2609], ["Ga", 0.0, 0.5, 0.2609], ["In", 0.25, 0.75, 0.2609], ["Ga", 0.5, 0.0, 0.2609], ["In", 0.75, 0.25, 0.2609], ["Ga", 0.5, 0.5, 0.2609], ["In", 0.75, 0.75, 0.2609], ["As", 0.1151, 0.375, 0.2174], ["As", 0.385, 0.125, 0.2174], ["As", 0.1151, 0.875, 0.2174], ["As", 0.385, 0.625, 0.2174], ["As", 0.6151, 0.375, 0.2174], ["As", 0.885, 0.125, 0.2174], ["As", 0.6151, 0.875, 0.2174], ["As", 0.885, 0.625, 0.2174], ["Ga", 0.0, 0.25, 0.1739], ["In", 0.25, 0.0, 0.1739], ["Ga", 0.0, 0.75, 0.1739], ["In", 0.25, 0.5, 0.1739], ["Ga", 0.5, 0.25, 0.1739], ["In", 0.75, 0.0, 0.1739], ["Ga", 0.5, 0.75, 0.1739], ["In", 0.75, 0.5, 0.1739], ["As", 0.1151, 0.125, 0.1304], ["As", 0.385, 0.375, 0.1304], ["As", 0.1151, 0.625, 0.1304], ["As", 0.385, 0.875, 0.1304], ["As", 0.6151, 0.125, 0.1304], ["As", 0.885, 0.375, 0.1304], ["As", 0.6151, 0.625, 0.1304], ["As", 0.885, 0.875, 0.1304], ["Ga", 0.9996, 0.9998, 0.0882], ["In", 0.251, 0.2499, 0.0867], ["Ga", 0.9965, 0.5026, 0.0861], ["In", 0.2548, 0.7458, 0.0873], ["Ga", 0.5047, 0.9958, 0.0873], ["In", 0.7517, 0.2502, 0.0854], ["Ga", 0.5034, 0.4936, 0.0886], ["In", 0.7504, 0.7519, 0.0866], ["As", 0.1174, 0.3786, 0.0432], ["As", 0.3836, 0.1135, 0.0446], ["As", 0.1173, 0.875, 0.047], ["As", 0.3929, 0.6168, 0.0459], ["As", 0.6132, 0.3777, 0.0427], ["As", 0.8919, 0.1218, 0.0426], ["As", 0.6195, 0.8776, 0.0418], ["As", 0.8801, 0.6276, 0.0419], ["Ga", 0.0474, 0.2171, 0.0049], ["In", 0.2382, 0.001, 0.0012], ["Ga", 0.9972, 0.7632, 0.0037], ["In", 0.2427, 0.5193, 0.0021], ["Ga", 0.4926, 0.243, 0.0051], ["In", 0.7448, 0.0147, 0.9982], ["Ga", 0.5238, 0.7259, 0.0033], ["In", 0.7303, 0.5211, 0.9975], ["B", 0.0793, 0.5625, 0.6449], ["O", 0.6575, 0.2367, 0.4909], ["O", 0.9057, 0.3641, 0.8743], ["O", 0.519, 0.7028, 0.5276], ["O", 0.402, 0.8032, 0.5747], ["B", 0.3871, 0.0405, 0.808], ["B", 0.4978, 0.2969, 0.9263], ["O", 0.908, 0.3696, 0.7287], ["O", 0.3312, 0.49, 0.6696], ["B", 0.8869, 0.9795, 0.5695], ["O", 0.7461, 0.1177, 0.819], ["B", 0.1393, 0.4746, 0.5801], ["O", 0.7227, 0.4551, 0.5777], ["O", 0.6489, 0.8534, 0.5247], ["B", 0.7305, 0.0041, 0.6245], ["B", 0.1569, 0.2265, 0.834], ["O", 0.4285, 0.2929, 0.958], ["O", 0.774, 0.4818, 0.7643], ["B", 0.6366, 0.9657, 0.9187], ["O", 0.4101, 0.0542, 0.7683], ["B", 0.2048, 0.0312, 0.8446], ["O", 0.8162, 0.2189, 0.6957], ["B", 0.157, 0.9838, 0.6669], ["O", 0.9398, 0.8347, 0.6578], ["B", 0.9073, 0.9103, 0.4957], ["O", 0.1093, 0.6643, 0.9852], ["O", 0.5821, 0.8649, 0.9275], ["O", 0.0682, 0.6463, 0.5219], ["B", 0.7033, 0.2253, 0.821], ["B", 0.7675, 0.2113, 0.627], ["O", 0.561, 0.4137, 0.4836], ["O", 0.4865, 0.2592, 0.5246], ["B", 0.1636, 0.6864, 0.7662], ["B", 0.7279, 0.9339, 0.5114], ["O", 0.4594, 0.3008, 0.8878], ["B", 0.9981, 0.7379, 0.5284], ["O", 0.8102, 0.5201, 0.6974], ["B", 0.4767, 0.6708, 0.6646], ["O", 0.0714, 0.2638, 0.6095], ["B", 0.2836, 0.0954, 0.5605], ["O", 0.8497, 0.4192, 0.9678], ["B", 0.073, 0.2831, 0.5692], ["O", 0.1813, 0.5184, 0.9459], ["O", 0.3052, 0.4119, 0.783], ["B", 0.0625, 0.5937, 0.4864], ["B", 0.8807, 0.5168, 0.6651], ["B", 0.8493, 0.9032, 0.8712], ["O", 0.1577, 0.1398, 0.9812], ["B", 0.3862, 0.9062, 0.5583], ["O", 0.2381, 0.5308, 0.5748], ["B", 0.3388, 0.3349, 0.8106], ["O", 0.6819, 0.799, 0.8072], ["O", 0.2202, 0.0264, 0.6355], ["O", 0.4591, 0.1745, 0.6812], ["B", 0.7906, 0.5081, 0.5504], ["O", 0.1756, 0.6145, 0.6577], ["O", 0.5055, 0.9918, 0.7111], ["O", 0.3623, 0.6886, 0.6617], ["O", 0.074, 0.3038, 0.8429], ["O", 0.9562, 0.0549, 0.9441], ["B", 0.1604, 0.6369, 0.8345], ["O", 0.4203, 0.0042, 0.6492], ["O", 0.3952, 0.0197, 0.8987], ["B", 0.3302, 0.0093, 0.6262], ["B", 0.5656, 0.3114, 0.4999], ["O", 0.5918, 0.0304, 0.8877], ["O", 0.4001, 0.9043, 0.4514], ["O", 0.7275, 0.0009, 0.9384], ["O", 0.7034, 0.1142, 0.6325], ["O", 0.8633, 0.0048, 0.7739], ["O", 0.979, 0.9976, 0.4862], ["O", 0.7874, 0.4743, 0.833], ["B", 0.906, 0.2904, 0.6993], ["O", 0.7528, 0.8363, 0.8714], ["B", 0.3991, 0.2901, 0.5482], ["O", 0.6602, 0.6916, 0.4801], ["B", 0.0224, 0.608, 0.8874], ["B", 0.9695, 0.159, 0.9283], ["O", 0.6168, 0.6353, 0.9757], ["O", 0.0415, 0.672, 0.7537], ["O", 0.0365, 0.8493, 0.7193], ["O", 0.1077, 0.3866, 0.5558], ["O", 0.1566, 0.1259, 0.4563], ["O", 0.8708, 0.9759, 0.8411], ["O", 0.2811, 0.7941, 0.4919], ["O", 0.0075, 0.6123, 0.9272], ["O", 0.785, 0.2263, 0.9569], ["B", 0.6438, 0.8208, 0.657], ["O", 0.2851, 0.9972, 0.8184], ["O", 0.6162, 0.1579, 0.9835], ["O", 0.9832, 0.5712, 0.668], ["O", 0.7487, 0.3049, 0.7958], ["O", 0.6583, 0.9211, 0.6393], ["O", 0.1164, 0.6552, 0.8715], ["B", 0.2916, 0.9726, 0.9051], ["B", 0.462, 0.0591, 0.6822], ["O", 0.3868, 0.3965, 0.5633], ["O", 0.7103, 0.3122, 0.6259], ["O", 0.0444, 0.0021, 0.6696], ["B", 0.1607, 0.8473, 0.7197], ["O", 0.3393, 0.3781, 0.4571], ["O", 0.5441, 0.9114, 0.7752], ["B", 0.8302, 0.4573, 0.7308], ["O", 0.8436, 0.9331, 0.5356], ["O", 0.2156, 0.777, 0.7424], ["O", 0.9805, 0.508, 0.4801], ["O", 0.5189, 0.5652, 0.6732], ["O", 0.8465, 0.4641, 0.6315], ["O", 0.9324, 0.8735, 0.9717], ["B", 0.7688, 0.4187, 0.7984], ["O", 0.9945, 0.0187, 0.5702], ["O", 0.1608, 0.7197, 0.8072], ["B", 0.3678, 0.8261, 0.9453], ["O", 0.9908, 0.2846, 0.6719], ["B", 0.9798, 0.2492, 0.6334], ["O", 0.9807, 0.1841, 0.8897], ["O", 0.7501, 0.7754, 0.6757], ["O", 0.4703, 0.067, 0.8346], ["B", 0.4448, 0.4737, 0.6774], ["B", 0.6426, 0.115, 0.4873], ["O", 0.8655, 0.7467, 0.7333], ["B", 0.7659, 0.775, 0.7186], ["O", 0.1997, 0.985, 0.882], ["B", 0.8757, 0.6941, 0.5801], ["B", 0.9814, 0.7503, 0.7365], ["B", 0.5121, 0.2929, 0.8516], ["O", 0.4209, 0.5973, 0.5736], ["O", 0.9594, 0.7982, 0.4977], ["B", 0.6135, 0.7509, 0.5097], ["B", 0.8494, 0.7767, 0.6483], ["B", 0.1005, 0.5982, 0.9513], ["O", 0.1205, 0.6101, 0.4527], ["O", 0.8808, 0.2072, 0.618], ["B", 0.35, 0.506, 0.5691], ["O", 0.2242, 0.5816, 0.7587], ["O", 0.4848, 0.3717, 0.6882], ["B", 0.9364, 0.9381, 0.9384], ["O", 0.8531, 0.3946, 0.4505], ["O", 0.8152, 0.4454, 0.5178], ["O", 0.2052, 0.5309, 0.8266], ["O", 0.7944, 0.9057, 0.4749], ["B", 0.8795, 0.4679, 0.8576], ["B", 0.6315, 0.8371, 0.774], ["O", 0.1294, 0.1138, 0.8349], ["O", 0.1827, 0.0524, 0.5508], ["B", 0.8226, 0.0216, 0.7368], ["O", 0.8692, 0.9733, 0.7042], ["O", 0.8331, 0.6149, 0.5546], ["O", 0.3523, 0.0046, 0.5834], ["O", 0.2667, 0.2549, 0.8261], ["O", 0.2821, 0.9114, 0.9406], ["O", 0.4104, 0.7791, 0.9106], ["O", 0.5484, 0.7617, 0.658], ["B", 0.0703, 0.0881, 0.5522], ["B", 0.8635, 0.3118, 0.9592], ["B", 0.5201, 0.8047, 0.9005], ["O", 0.2137, 0.9194, 0.694], ["B", 0.2884, 0.5973, 0.6632], ["O", 0.3914, 0.9413, 0.5209], ["B", 0.8772, 0.4479, 0.4841], ["O", 0.7222, 0.083, 0.7331], ["B", 0.2434, 0.5094, 0.7887], ["B", 0.7181, 0.1844, 0.7145], ["O", 0.9237, 0.8929, 0.9016], ["B", 0.6649, 0.8073, 0.8475], ["O", 0.6701, 0.8048, 0.7369], ["B", 0.3572, 0.8778, 0.4873], ["O", 0.9647, 0.7572, 0.5676], ["O", 0.9735, 0.2578, 0.9543], ["B", 0.7577, 0.4121, 0.6128], ["O", 0.8203, 0.9733, 0.6024], ["B", 0.9878, 0.2849, 0.8693], ["B", 0.4846, 0.0387, 0.8735], ["O", 0.0474, 0.1995, 0.5432], ["O", 0.5602, 0.781, 0.8632], ["O", 0.3243, 0.2013, 0.5593], ["O", 0.6887, 0.0485, 0.515], ["B", 0.446, 0.7022, 0.5577], ["O", 0.3981, 0.8028, 0.9818], ["O", 0.5979, 0.0854, 0.4525], ["O", 0.0678, 0.5064, 0.6098], ["O", 0.8252, 0.7123, 0.6164], ["B", 0.9677, 0.923, 0.6869], ["B", 0.5225, 0.2649, 0.6943], ["O", 0.6241, 0.2499, 0.7128], ["B", 0.8242, 0.0358, 0.8112], ["O", 0.6153, 0.2965, 0.9311], ["B", 0.6697, 0.2267, 0.9565], ["B", 0.489, 0.9869, 0.7509], ["O", 0.9393, 0.5635, 0.8636], ["O", 0.4523, 0.3269, 0.819], ["O", 0.62, 0.2522, 0.8472]]}, "definitions": "The barrier for holes is the channel's valence edge less the insulator's, and that for electrons is the insulator's conduction edge less the channel's. By our own rule, the glass's valence edge passes over one filled level for every 20 anions, which in oxides usually puts it 0.2 to 0.7 eV under the highest, and with nitrogen can put it further. Its conduction edge passes over up to as many empty levels that are spread over fewer than ten atoms.", "run_times": ["r²SCAN and HSE06 on the channel's crystal in our DFT code (8 atoms): 279 s on 16 vCPUs (AMD EPYC).", "melt, quench and vibrations of the glass with PET-MAD, 6 runs (130 atoms): 1,594 to 1,760 s each on 4 vCPUs (Intel Xeon).", "r²SCAN relaxation of the glass in our DFT code, 6 runs (130 atoms): 505 to 1,236 s each on 16 vCPUs (AMD EPYC, Intel Xeon).", "levels of the glass in our DFT code, once with HSE06 and twice with dielectric-dependent PBE0, 6 runs (130 atoms): 222 to 370 s each on 16 vCPUs (AMD EPYC, Intel Xeon).", "melt and quench of the insulator on the channel with PET-MAD, 10 runs (280 atoms): 721 to 2,027 s each on 16 vCPUs (AMD EPYC, Intel Xeon).", "r²SCAN relaxation of the stack in our DFT code, 10 runs (280 atoms): 276 to 573 s each on 16 vCPUs (AMD EPYC, Intel Xeon)."]}